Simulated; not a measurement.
{"formula": "BaTeF6", "space_group": "Fdd2", "property": "Raman spectrum", "method": {"name": "harmonic modes at Γ, from force constants, Born charges and Raman tensors by perturbation theory in r²SCAN, with Placzek's formula for a powder's areas at 532 nm and 300 K, off resonance", "program": "The DFT code, with our own scripts for the modes, their symmetries and their areas", "known_error": "In our tests on 40 insulators, half of 110 measured Raman lines were met within 1.4%, and nine in ten within 7%; the line of largest area was the one that is measured strongest in 8 of 10 crystals (whose spectra we took from memory), and no efficiency was set against a measured one."}, "notes": ["Strongest means of largest area. Widths aren't calculated, and a narrow line may stand taller.", "Only a few kinds of bond are examined in naming a mode's motion, so it may also stretch others.", "Polar modes are given at their transverse frequencies, with only the Raman area that is scattered within about 15 cm⁻¹ of those. Their longitudinal and oblique waves scatter at other frequencies, and are left out of the lines, the total and the shares.", "Stability away from Γ wasn't calculated.", "The values leave out spin–orbit coupling.", "The remaining notes are on the crystal's structure and ground state.", "The gap of a halide in r²SCAN is typically 25 to 35% too narrow, by our tests.", "With spin–orbit coupling a gap in r²SCAN is usually too narrow, so it needn't be nearer the real one than the gap without."], "caution": "The crystal's structure or ground state is in some doubt; see the notes after the results.", "structure": {"cell": {"a": 15.105, "b": 15.254, "c": 8.956}, "sites": [["Ba", "16b", 0.0766, 0.116, 0], ["Te", "16b", 0.1061, 0.1433, 0.5613], ["F", "16b", 0.0053, 0.1584, 0.7067], ["F", "16b", 0.0186, 0.3932, 0.7512], ["F", "16b", 0.0848, 0.2657, 0.4949], ["F", "16b", 0.0831, 0.4482, 0.4594], ["F", "16b", 0.0901, 0.4572, 0.9697], ["F", "16b", 0.1096, 0.2992, 0.9553]], "relaxed_in": "r²SCAN", "starting_structure": "a measured one from the Crystallography Open Database"}, "values": {"lines_allowed_by_symmetry": 93, "strongest_line_cm-1": 593, "strongest_line_percent_of_area": 20, "strongest_line_efficiency_1e-9_per_cm_per_sr": 42, "total_efficiency_1e-9_per_cm_per_sr": 210, "lines": [{"frequency_cm-1": 35, "symmetry": "A2", "area_percent_of_strongest": null, "kinetic_energy_and_motion": "F 74%, Te 25%; turns TeF₅ groups"}, {"frequency_cm-1": 41, "symmetry": "B1", "area_percent_of_strongest": null, "kinetic_energy_and_motion": "F 76%; turns TeF₅ groups"}, {"frequency_cm-1": 41, "symmetry": "A1", "area_percent_of_strongest": null, "kinetic_energy_and_motion": "Te 35%, Ba 35%, F 30%; shifts TeF₅ groups"}, {"frequency_cm-1": 41, "symmetry": "B2", "area_percent_of_strongest": null, "kinetic_energy_and_motion": "F 54%, Te 33%"}, {"frequency_cm-1": 43, "symmetry": "A1", "area_percent_of_strongest": null, "kinetic_energy_and_motion": "F 56%, Te 39%; shifts TeF₅ groups"}, {"frequency_cm-1": 55, "symmetry": "B1", "area_percent_of_strongest": "<1", "kinetic_energy_and_motion": "F 40%, Ba 34%, Te 25%"}, {"frequency_cm-1": 57, "symmetry": "B2", "area_percent_of_strongest": 4, "kinetic_energy_and_motion": "F 71%"}, {"frequency_cm-1": 60, "symmetry": "A2", "area_percent_of_strongest": "<1", "kinetic_energy_and_motion": "F 46%, Te 31%, Ba 23%"}, {"frequency_cm-1": 66, "symmetry": "A1", "area_percent_of_strongest": 5, "kinetic_energy_and_motion": "F 71%, Te 20%; turns TeF₅ groups"}, {"frequency_cm-1": 68, "symmetry": "B1", "area_percent_of_strongest": 2, "kinetic_energy_and_motion": "Ba 46%, F 37%, Te 17%"}, {"frequency_cm-1": 69, "symmetry": "B2", "area_percent_of_strongest": 2, "kinetic_energy_and_motion": "F 46%, Te 29%, Ba 26%"}, {"frequency_cm-1": 73, "symmetry": "A2", "area_percent_of_strongest": 2, "kinetic_energy_and_motion": "F 71%, Te 22%"}, {"frequency_cm-1": 76, "symmetry": "A2", "area_percent_of_strongest": "<1", "kinetic_energy_and_motion": "Te 57%, F 39%; shifts TeF₅ groups"}, {"frequency_cm-1": 77, "symmetry": "B1", "area_percent_of_strongest": 4, "kinetic_energy_and_motion": "F 53%, Te 43%; shifts TeF₅ groups"}, {"frequency_cm-1": 78, "symmetry": "B2", "area_percent_of_strongest": 3, "kinetic_energy_and_motion": "F 47%, Ba 44%"}, {"frequency_cm-1": 80, "symmetry": "A1", "area_percent_of_strongest": 9, "kinetic_energy_and_motion": "Ba 58%, F 27%"}, {"frequency_cm-1": 82, "symmetry": "A1", "area_percent_of_strongest": 9, "kinetic_energy_and_motion": "Ba 58%, F 24%, Te 18%"}, {"frequency_cm-1": 84, "symmetry": "B2", "area_percent_of_strongest": 2, "kinetic_energy_and_motion": "Te 40%, Ba 34%, F 26%"}, {"frequency_cm-1": 86, "symmetry": "A2", "area_percent_of_strongest": 4, "kinetic_energy_and_motion": "Ba 69%, F 27%"}, {"frequency_cm-1": 88, "symmetry": "B1", "area_percent_of_strongest": "<1", "kinetic_energy_and_motion": "Ba 78%"}, {"frequency_cm-1": 98, "symmetry": "B1", "area_percent_of_strongest": "<1", "kinetic_energy_and_motion": "F 82%; turns TeF₅ groups"}, {"frequency_cm-1": 101, "symmetry": "B2", "area_percent_of_strongest": "<1", "kinetic_energy_and_motion": "Ba 46%, F 45%"}, {"frequency_cm-1": 101, "symmetry": "A2", "area_percent_of_strongest": "<1", "kinetic_energy_and_motion": "Ba 59%, F 31%"}, {"frequency_cm-1": 106, "symmetry": "B1", "area_percent_of_strongest": "<1", "kinetic_energy_and_motion": "F 51%, Ba 38%"}, {"frequency_cm-1": 109, "symmetry": "A1", "area_percent_of_strongest": 7, "kinetic_energy_and_motion": "F 61%, Ba 29%; turns TeF₅ groups"}, {"frequency_cm-1": 115, "symmetry": "A1", "area_percent_of_strongest": 5, "kinetic_energy_and_motion": "F 88%; turns TeF₅ groups"}, {"frequency_cm-1": 116, "symmetry": "B2", "area_percent_of_strongest": "<1", "kinetic_energy_and_motion": "F 86%; turns TeF₅ groups"}, {"frequency_cm-1": 121, "symmetry": "A2", "area_percent_of_strongest": 1, "kinetic_energy_and_motion": "F 47%, Ba 31%, Te 22%"}, {"frequency_cm-1": 121, "symmetry": "B1", "area_percent_of_strongest": 5, "kinetic_energy_and_motion": "F 86%"}, {"frequency_cm-1": 126, "symmetry": "B2", "area_percent_of_strongest": "<1", "kinetic_energy_and_motion": "F 59%, Ba 35%"}, {"frequency_cm-1": 126, "symmetry": "A1", "area_percent_of_strongest": 2, "kinetic_energy_and_motion": "Ba 49%, F 47%"}, {"frequency_cm-1": 133, "symmetry": "A2", "area_percent_of_strongest": 6, "kinetic_energy_and_motion": "F 93%"}, {"frequency_cm-1": 137, "symmetry": "B2", "area_percent_of_strongest": "<1", "kinetic_energy_and_motion": "F 70%, Ba 29%"}, {"frequency_cm-1": 145, "symmetry": "A2", "area_percent_of_strongest": "<1", "kinetic_energy_and_motion": "F 51%, Ba 47%"}, {"frequency_cm-1": 145, "symmetry": "A1", "area_percent_of_strongest": 6, "kinetic_energy_and_motion": "F 90%; bends TeF₅ groups"}, {"frequency_cm-1": 149, "symmetry": "A2", "area_percent_of_strongest": "<1", "kinetic_energy_and_motion": "F 54%, Ba 33%"}, {"frequency_cm-1": 150, "symmetry": "B1", "area_percent_of_strongest": 1, "kinetic_energy_and_motion": "F 77%"}, {"frequency_cm-1": 160, "symmetry": "B2", "area_percent_of_strongest": "<1", "kinetic_energy_and_motion": "F 90%; bends TeF₅ groups"}, {"frequency_cm-1": 163, "symmetry": "A1", "area_percent_of_strongest": 2, "kinetic_energy_and_motion": "F 90%; bends TeF₅ groups"}, {"frequency_cm-1": 171, "symmetry": "B1", "area_percent_of_strongest": "<1", "kinetic_energy_and_motion": "F 83%"}, {"frequency_cm-1": 174, "symmetry": "B1", "area_percent_of_strongest": "<1", "kinetic_energy_and_motion": "F 84%; bends TeF₅ groups"}, {"frequency_cm-1": 176, "symmetry": "A2", "area_percent_of_strongest": "<1", "kinetic_energy_and_motion": "F 94%; bends TeF₅ groups"}, {"frequency_cm-1": 186, "symmetry": "A1", "area_percent_of_strongest": 10, "kinetic_energy_and_motion": "F 97%"}, {"frequency_cm-1": 191, "symmetry": "B2", "area_percent_of_strongest": 1, "kinetic_energy_and_motion": "F 91%; bends TeF₅ groups"}, {"frequency_cm-1": 191, "symmetry": "A2", "area_percent_of_strongest": 1, "kinetic_energy_and_motion": "F 81%"}, {"frequency_cm-1": 209, "symmetry": "B1", "area_percent_of_strongest": "<1", "kinetic_energy_and_motion": "F 91%"}, {"frequency_cm-1": 213, "symmetry": "A2", "area_percent_of_strongest": 7, "kinetic_energy_and_motion": "F 96%"}, {"frequency_cm-1": 216, "symmetry": "B2", "area_percent_of_strongest": 8, "kinetic_energy_and_motion": "F 99%"}, {"frequency_cm-1": 223, "symmetry": "A1", "area_percent_of_strongest": 6, "kinetic_energy_and_motion": "F 94%"}, {"frequency_cm-1": 224, "symmetry": "B2", "area_percent_of_strongest": 2, "kinetic_energy_and_motion": "F 93%"}, {"frequency_cm-1": 229, "symmetry": "A2", "area_percent_of_strongest": 1, "kinetic_energy_and_motion": "F 98%; bends TeF₅ groups"}, {"frequency_cm-1": 237, "symmetry": "B1", "area_percent_of_strongest": 6, "kinetic_energy_and_motion": "F 99%; bends TeF₅ groups"}, {"frequency_cm-1": 244, "symmetry": "B2", "area_percent_of_strongest": "<1", "kinetic_energy_and_motion": "F 98%; bends TeF₅ groups"}, {"frequency_cm-1": 244, "symmetry": "B1", "area_percent_of_strongest": 3, "kinetic_energy_and_motion": "F 98%; bends TeF₅ groups"}, {"frequency_cm-1": 244, "symmetry": "A1", "area_percent_of_strongest": 4, "kinetic_energy_and_motion": "F 96%; bends TeF₅ groups"}, {"frequency_cm-1": 248, "symmetry": "A2", "area_percent_of_strongest": 8, "kinetic_energy_and_motion": "F 99%; bends TeF₅ groups"}, {"frequency_cm-1": 250, "symmetry": "A1", "area_percent_of_strongest": 8, "kinetic_energy_and_motion": "F 95%"}, {"frequency_cm-1": 257, "symmetry": "A1", "area_percent_of_strongest": 3, "kinetic_energy_and_motion": "F 99%; bends TeF₅ groups"}, {"frequency_cm-1": 262, "symmetry": "B2", "area_percent_of_strongest": "<1", "kinetic_energy_and_motion": "F 94%"}, {"frequency_cm-1": 269, "symmetry": "B1", "area_percent_of_strongest": "<1", "kinetic_energy_and_motion": "F 94%"}, {"frequency_cm-1": 280, "symmetry": "A2", "area_percent_of_strongest": "<1", "kinetic_energy_and_motion": "F 94%"}, {"frequency_cm-1": 281, "symmetry": "A1", "area_percent_of_strongest": 4, "kinetic_energy_and_motion": "F 76%, Te 24%; bends TeF₅ groups"}, {"frequency_cm-1": 286, "symmetry": "B2", "area_percent_of_strongest": 6, "kinetic_energy_and_motion": "F 78%, Te 22%; bends TeF₅ groups"}, {"frequency_cm-1": 292, "symmetry": "B1", "area_percent_of_strongest": 6, "kinetic_energy_and_motion": "F 78%, Te 22%; bends TeF₅ groups"}, {"frequency_cm-1": 316, "symmetry": "A2", "area_percent_of_strongest": 2, "kinetic_energy_and_motion": "F 85%; bends TeF₅ groups"}, {"frequency_cm-1": 347, "symmetry": "B2", "area_percent_of_strongest": "<1", "kinetic_energy_and_motion": "F 84%, Te 15%; bends TeF₅ groups"}, {"frequency_cm-1": 350, "symmetry": "B1", "area_percent_of_strongest": 4, "kinetic_energy_and_motion": "F 90%; bends TeF₅ groups"}, {"frequency_cm-1": 350, "symmetry": "A1", "area_percent_of_strongest": 7, "kinetic_energy_and_motion": "F 87%; bends TeF₅ groups"}, {"frequency_cm-1": 357, "symmetry": "A1", "area_percent_of_strongest": 8, "kinetic_energy_and_motion": "F 86%; bends TeF₅ groups"}, {"frequency_cm-1": 358, "symmetry": "A2", "area_percent_of_strongest": "<1", "kinetic_energy_and_motion": "F 88%; bends TeF₅ groups"}, {"frequency_cm-1": 360, "symmetry": "B1", "area_percent_of_strongest": 3, "kinetic_energy_and_motion": "F 87%; bends TeF₅ groups"}, {"frequency_cm-1": 364, "symmetry": "A2", "area_percent_of_strongest": 1, "kinetic_energy_and_motion": "F 88%; bends TeF₅ groups"}, {"frequency_cm-1": 365, "symmetry": "B2", "area_percent_of_strongest": "<1", "kinetic_energy_and_motion": "F 90%; bends TeF₅ groups"}, {"frequency_cm-1": 433, "symmetry": "A1", "area_percent_of_strongest": 10, "kinetic_energy_and_motion": "F 93%; stretches Te–F antisymmetrically"}, {"frequency_cm-1": 438, "symmetry": "B1", "area_percent_of_strongest": 9, "kinetic_energy_and_motion": "F 87%; stretches Te–F antisymmetrically"}, {"frequency_cm-1": 439, "symmetry": "A2", "area_percent_of_strongest": "<1", "kinetic_energy_and_motion": "F 90%; stretches Te–F antisymmetrically"}, {"frequency_cm-1": 443, "symmetry": "B2", "area_percent_of_strongest": "<1", "kinetic_energy_and_motion": "F 87%; stretches Te–F antisymmetrically"}, {"frequency_cm-1": 450, "symmetry": "A1", "area_percent_of_strongest": 13, "kinetic_energy_and_motion": "F 84%, Te 16%; stretches Te–F antisymmetrically"}, {"frequency_cm-1": 457, "symmetry": "B1", "area_percent_of_strongest": 7, "kinetic_energy_and_motion": "F 84%, Te 16%; stretches Te–F antisymmetrically"}, {"frequency_cm-1": 467, "symmetry": "B2", "area_percent_of_strongest": 11, "kinetic_energy_and_motion": "F 81%, Te 18%; stretches Te–F antisymmetrically"}, {"frequency_cm-1": 468, "symmetry": "A2", "area_percent_of_strongest": 2, "kinetic_energy_and_motion": "F 87%; stretches Te–F antisymmetrically"}, {"frequency_cm-1": 478, "symmetry": "A2", "area_percent_of_strongest": 3, "kinetic_energy_and_motion": "F 91%; stretches Te–F antisymmetrically"}, {"frequency_cm-1": 480, "symmetry": "B2", "area_percent_of_strongest": 12, "kinetic_energy_and_motion": "F 97%; stretches Te–F antisymmetrically"}, {"frequency_cm-1": 480, "symmetry": "A1", "area_percent_of_strongest": 14, "kinetic_energy_and_motion": "F 91%; stretches Te–F antisymmetrically"}, {"frequency_cm-1": 487, "symmetry": "B1", "area_percent_of_strongest": 5, "kinetic_energy_and_motion": "F 98%; stretches Te–F"}, {"frequency_cm-1": 502, "symmetry": "B1", "area_percent_of_strongest": 9, "kinetic_energy_and_motion": "F 93%; stretches Te–F antisymmetrically"}, {"frequency_cm-1": 508, "symmetry": "A2", "area_percent_of_strongest": "<1", "kinetic_energy_and_motion": "F 91%; stretches Te–F antisymmetrically"}, {"frequency_cm-1": 511, "symmetry": "B2", "area_percent_of_strongest": 6, "kinetic_energy_and_motion": "F 98%; stretches Te–F antisymmetrically"}, {"frequency_cm-1": 520, "symmetry": "A1", "area_percent_of_strongest": 51, "kinetic_energy_and_motion": "F 98%; stretches Te–F"}, {"frequency_cm-1": 593, "symmetry": "A1", "area_percent_of_strongest": 100, "kinetic_energy_and_motion": "F 90%; stretches Te–F"}, {"frequency_cm-1": 598, "symmetry": "B2", "area_percent_of_strongest": 31, "kinetic_energy_and_motion": "F 88%; stretches Te–F"}, {"frequency_cm-1": 613, "symmetry": "B1", "area_percent_of_strongest": 15, "kinetic_energy_and_motion": "F 88%; stretches Te–F"}, {"frequency_cm-1": 628, "symmetry": "A2", "area_percent_of_strongest": "<1", "kinetic_energy_and_motion": "F 87%; stretches Te–F"}], "optical_modes_by_where_symmetry_allows_them": {"Raman": "24A2", "Raman and infrared": "23A1 + 23B1 + 23B2"}, "mean_electronic_permittivity": 2.44}, "ground_state": {"method": "r²SCAN", "program": "dft", "energy_above_hull_meV_per_atom": 0, "magnetic_order": "none"}, "notes_on_the_results": {"notes": ["Its lines under 50 cm⁻¹ aren't counted among the strongest, in the shares or in the efficiencies. They lie close to the laser's own line, and their areas go nearly as the inverse square of an unsure frequency. As calculated, and in percent of the strongest line above 50 cm⁻¹, those areas are under 1 at 35, 4 at 41, 6 at 41, 2 at 41 and 2 at 43 cm⁻¹.", "In the vibration at 593 cm⁻¹, with the largest move of an atom taken as 0.1 Å, the first-order changes of length include +0.03 to +0.12 Å for Te–F (1.90 to 2.02 Å long, and changing most at 1.90) and −0.03 to 0.00 Å for Ba–F (2.59 to 3.03 Å long, and changing most at 2.87).", "For the three strongest lines above 50 cm⁻¹, the sites with at least 15% of the kinetic energy are: F5 (65%) in the A1 line at 593 cm⁻¹; F2 (37%), F3 (23%) and F5 (22%) in the A1 line at 520 cm⁻¹; F5 (59%) in the B2 line at 598 cm⁻¹. An element's sites are numbered in the structure's order.", "The remaining notes are on the crystal's structure and ground state.", "The ground state's band edges weren't searched for again with spin–orbit coupling, so its gap with that may be too wide."]}, "run_times": {"this_property": ["r²SCAN DFPT Γ-point phonons, permittivity and Born charges with their ground state (32 atoms, 3×3×3 k-mesh, further k-points of its own for the field's response): 2.1 min on 16 vCPUs (AMD EPYC).", "r²SCAN DFPT Raman tensors and χ⁽²⁾ with their ground state (32 atoms, 2×2×2 k-mesh, further k-points of its own for the field's response): 2.6 min on 16 vCPUs (AMD EPYC).", "Together these used 75 vCPU-minutes."]}}